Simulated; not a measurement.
{"formula": "Mn3NiPt4", "space_group": "Cmmm", "property": "magnetic ground state among collinear orders", "method": {"name": "r²SCAN", "program": "dft", "known_error": "On metals of V to Ni other than oxides and halides in our tests, it told rightly whether a magnet has a net moment or is an antiferromagnet in 82 of 96, made strong magnets' net moments 14% too large on average, and gave moments to 13 of 22 that have no magnetic order. Its competing phases and elements may have used any of our builds. Put on one zero, their energies agreed within 0.13 meV per atom in nine of ten, but about one magnetic run in fifty ended in another state."}, "notes": ["The moments are spins alone, and a site's is that within a sphere whose radius is about 0.4 of its atom's shortest bond.", "A label such as Mn1 counts that element's sites, in the structure's order.", "The values with spin–orbit coupling rest on a further run, with no atom moved and the spins started along c. All the others leave it out.", "Moments that are too large can reverse the polarisation's sign, as they do in iron.", "In our tests r²SCAN made most magnetic metals' net moments too large, a few by over half. A weak moment can be several times too large, and even a large one may not be real.", "r²SCAN's large moments on Mn made several metals' volumes over 5% too large in our tests."], "caution": "Some of these results are doubtful; see the notes after them.", "values": {"magnetic_order": "ferrimagnetic", "kind_of_order_is_decided_in_this_method": true, "net_moment_μB_per_formula_unit": 5.29, "magnetisation_T": 0.54, "site_moments_μB": {"Mn1": -4.0, "Mn2": 3.97, "Ni": 0.89, "Pt1": 0.14, "Pt2": 0.14}, "spin_polarisation_at_fermi_level_percent": -25, "with_spin_orbit": {"sizes_of_spin_moments_μB": {"Mn": 3.96, "Ni": 0.85}, "net_spin_moment_μB_per_formula_unit": 5.17}, "without_it_on_the_same_k_points": {"sizes_of_spin_moments_μB": {"Mn": 3.98, "Ni": 0.85}, "net_spin_moment_μB_per_formula_unit": 5.17}, "list_of_orders": [{"order": "the ground state's order (spins opposed in all of the Mn1–Mn2 pairs at 2.95 Å, none of the Mn2–Mn2 pairs at 3.62 Å and none at 3.65 Å)", "energy_meV_per_magnetic_atom": -75}, {"order": "spins opposed in half of the Mn1–Mn2 pairs at 2.95 Å, none of the Mn2–Mn2 pairs at 3.62 Å and all at 3.65 Å", "energy_meV_per_magnetic_atom": -41}, {"order": "spins opposed in half of the Mn1–Mn2 pairs at 2.95 Å, none of the Mn2–Mn2 pairs at 3.62 Å and none at 3.65 Å", "energy_meV_per_magnetic_atom": -19.6}, {"order": "parallel spins", "energy_meV_per_magnetic_atom": 0}]}, "structure": {"cell": {"a": 7.415, "b": 7.872, "c": 3.91}, "sites": [["Mn", "2a", 0, 0, 0], ["Mn", "4j", 0, 0.2594, 0.5], ["Ni", "2b", 0.5, 0, 0], ["Pt", "4e", 0.25, 0.25, 0], ["Pt", "4h", 0.2482, 0, 0.5]], "relaxed_in": "r²SCAN", "starting_structure": "a calculated one from the Open Quantum Materials Database"}, "ground_state": {"method": "r²SCAN", "program": "dft", "energy_above_hull_meV_per_atom": 6}, "notes_on_the_results": {"notes": ["By their coarse meshes of k-points, the list's energies can be several meV off.", "The polarisation is averaged over about 0.1 eV, and is negative since it favours the minority spin.", "Spins are parallel out to 2.72 Å, and opposed in all of the Mn1–Mn2 pairs at 2.83 Å and in all of the Mn1–Ni pairs at 3.71 Å.", "This is the lowest state found from 14 collinear starts. The list's distances and energies, per Mn or Ni atom, are from rougher runs with fewer k-points, on the structure relaxed from parallel spins. With the two compared states relaxed and with the full k-points, this state lies 100 meV per Mn or Ni atom below parallel spins. The list leaves out further states, from −17.6 up."]}}